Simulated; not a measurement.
{"formula": "Fe2RuIr6", "space_group": "P-1", "property": "magnetic moments under pressure", "method": {"name": "r²SCAN, from cells of slightly less and more volume with the shape and atoms relaxed, at 0 K", "program": "dft", "known_error": "In our tests of r²SCAN on three strongly magnetic metals, the net moment's fall with pressure was within 12% of the measured one in two of them, but three times too small in YFe₂, and in 29 crystals whose d ln m/d ln V was 1 or more, another meta-GGA found no magnetic order in half, and typically differed by a factor of two in the rest."}, "notes": ["The values leave out spin–orbit coupling.", "The remaining notes are on the crystal's structure and ground state.", "r²SCAN puts the magnetic metals Cr, Fe and Co too low in energy beside many of their compounds, so one that has been made can seem unstable, most of all where that element is among its competing phases.", "r²SCAN can give a metal moments that are too large, or that the real one lacks, and can choose the wrong order."], "values": {"log_moment_slope_with_log_volume": 0.98, "hydrostatic_bulk_modulus_GPa": 304}, "structure": {"cell": {"a": 4.68, "b": 4.663, "c": 6.726, "alpha": 76.4, "beta": 83.27, "gamma": 59.99}, "sites": [["Fe", "2i", 0.3317, 0.5587, 0.3329], ["Ru", "1a", 0, 0, 0], ["Ir", "2i", 0.0019, 0.7768, 0.6644], ["Ir", "2i", 0.3343, 0.3357, 0.9942], ["Ir", "2i", 0.3372, 0.1118, 0.6656]], "relaxed_in": "r²SCAN", "starting_structure": "a calculated one from the Alexandria database"}, "ground_state": {"method": "r²SCAN", "program": "dft", "energy_above_hull_meV_per_atom": 74, "magnetic_order": "antiferromagnetic"}, "notes_on_the_results": {"notes": ["With 2% less and more volume (steps of 0.02 in ln V), and the shape and atoms relaxed, in the same magnetic order, the pressure changes by +6.38 and −5.80 GPa, which is a bulk modulus of 304 GPa. Each 1% of volume changes a by 0.34%, b by 0.33% and c by 0.33%, and the angles too.", "The integral of the spin density's size, which is 0.82 μB per atom, changes by −2.03% when squeezed and by +1.88% when stretched, so d ln m/d ln V is 0.98."]}, "run_times": {"this_property": ["r²SCAN relaxation in a fixed cell, 9 runs (18 atoms, 396 k-points, spin-polarised): from 2.6 min to 7.0 min (both of those: 2 steps) on 16 vCPUs, summing to 40 min."]}}